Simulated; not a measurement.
{"formula": "TiCoRuSn", "space_group": "F-43m", "property": "plasma frequency and Fermi velocity", "method": {"name": "r²SCAN", "program": "The DFT code and BoltzTraP2 26.3.1", "known_error": "In our tests on 28 metals, its plasma frequencies missed the measured ones by 13% in the median and were mostly too high, most of all in the magnets Fe and FeSn, at 1.7 and 2.6 times the measured."}, "notes": ["BoltzTraP2 interpolated the bands from 168 irreducible k-points. The sums over the Fermi surface are at 300 K, without spin–orbit coupling, averaged over magnetic domains. The plasma frequency is Drude's, unscreened. All electrons are taken to have one mean free path λ, which isn't calculated. Correlations that make electrons heavier are left out.", "These are the figures of the magnetic order that is given, and can change much with that order.", "The remaining notes are on the crystal's structure and ground state.", "r²SCAN puts the magnetic metals Cr, Fe and Co too low in energy beside many of their compounds, so one that has been made can seem unstable, most of all where that element is among its competing phases.", "r²SCAN can give a metal moments that are too large, or that the real one lacks, and can choose the wrong order."], "values": {"plasma_frequency_eV": 2.87, "rms_fermi_velocity_1e5_m_per_s": 3.5, "resistivity_times_mean_free_path_1e-16_ohm_m2": 22.7}, "structure": {"cell": {"a": 6.187}, "sites": [["Ti", "4a", 0, 0, 0], ["Co", "4c", 0.25, 0.25, 0.25], ["Ru", "4d", 0.75, 0.75, 0.75], ["Sn", "4b", 0.5, 0.5, 0.5]], "relaxed_in": "r²SCAN", "starting_structure": "a calculated one from the Open Quantum Materials Database"}, "ground_state": {"method": "r²SCAN", "program": "dft", "energy_above_hull_meV_per_atom": 67, "magnetic_order": "antiferromagnetic"}, "notes_on_the_results": {"notes": ["On their own k-mesh, these sums have 0.38 states per eV and atom at the Fermi level."]}, "run_times": {"this_property": ["r²SCAN single point with band energies, 3 runs (8 atoms, 720 k-points, spin-polarised): from 20 s (bands at 75 k-points) to 42 s (bands at 320 k-points) on 16 vCPUs (AMD EPYC), summing to 85 s.", "BoltzTraP2, band interpolation and Boltzmann transport, 2 runs (8 atoms, 6 bands): 5 s (75 irreducible k-points) and 5 s (168 irreducible k-points) on 4 vCPUs (AMD EPYC).", "Together these used 23 vCPU-minutes."]}}